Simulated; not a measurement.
{"formula": "BeSe", "space_group": "F-43m", "property": "relaxed structure and ground state", "method": {"name": "BLYP", "program": "dft", "in_general": "The crystal is relaxed with density functional theory in a plane-wave PAW code, using BLYP, a GGA functional, with spin. DFT starts from a learned potential's guess (PET-MAD or PET-OMat) where that lies near the starting structure, and from the starting structure too where the guess goes far. A few collinear magnetic orders are tried wherever a moment survives, and the relaxation keeps the starting symmetry unless such an order lowers it. All this is at 0 K, for perfectly ordered crystals, without zero-point energy, spin–orbit coupling, a Hubbard U or long-range dispersion forces."}, "structure": {"cell": {"a": 5.242}, "sites": [["Be", "4a", 0, 0, 0], ["Se", "4c", 0.25, 0.25, 0.25]], "relaxed_in": "BLYP", "starting_structure": "a calculated one from the Materials Project", "before_relaxation": {"space_group": "F-43m", "cell": {"a": 5.168}, "sites": [["Be", "4a", 0, 0, 0], ["Se", "4c", 0.25, 0.25, 0.25]]}}, "values": {"volume_Å3_per_atom": 18.01, "density_g_per_cm3": 4.06, "formation_energy_eV_per_atom": -0.897, "band_gap_eV": 3.0, "least_direct_gap_eV": 4.12, "magnetic_order": "none"}, "notes_on_the_results": {"notes": ["Relaxed BeSe: space group F-43m, 2 atoms in the primitive cell, 18.01 Å³ per atom, 4.06 g/cm³", "Neighbours: Be has 4 Se at 2.27 Å [BeSe₄ tetrahedron]. Se has 4 Be at 2.27 Å. The shortest Be–Be distance is 3.71 Å.", "Formation energy: −0.897 eV per atom, from hcp Be (space group P6_3/mmc) and trigonal Se (space group P3_121).", "Magnetism: no moments survive from a start with parallel spins.", "Band gap (BLYP): 3.00 eV, indirect, from Γ to X. The least direct gap is 4.12 eV, at Γ."]}, "run_times": {"this_calculation": ["BLYP single point, 2 runs (2 atoms): 1 s (7×7×7 k-mesh, spin-polarised) and 1 s (1,024 k-points) on 4 vCPUs (AMD EPYC).", "BLYP relaxation (2 atoms, 7×7×7 k-mesh, 5 steps): 6 s on 4 vCPUs (Intel Xeon).", "BLYP single point with band energies, 2 runs (2 atoms, 6×6×6 k-mesh): 3 s (bands at 68 k-points) and 3 s (bands at 11 k-points) on 4 vCPUs (Intel Xeon).", "Together these used 56 vCPU-seconds."]}}